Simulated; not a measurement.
{"series": "RuCl(CO)2* → RuCl(CO)* + CO*, on the clean faces of conductors", "what_changes": "the face", "about": "These values are gathered from the members' own records, and the series may have further members that aren't given here. A pair of members is compared in the methods that have both. The methods disagree on it if two put it in opposite orders, each by more than any stated margin, and it's otherwise too close to tell if one is within that margin. Signs are counted likewise. A percentage is null where the mean size is within the margin. Agreement between methods doesn't show that they're right.", "quantities": [{"quantity": "the reaction's energy, in eV", "methods_and_checks": ["Plane-wave PAW DFT. rev-vdW-DF2 made the structures and vibrations, from starts that learned potentials proposed, and r²SCAN+rVV10, optB88-vdW and RPBE are single points on those structures. optB88-vdW is close kin to rev-vdW-DF2, so their agreement shows little, and RPBE has no dispersion, so it binds large fragments too weakly. A star marks what is adsorbed. Each fragment is alone in its cell on a clean face, where a film that grows is crowded and rough. Energies are electronic, with no zero-point energy unless they say so. Against 9 binding energies of H, O and small molecules on Ru, Rh and Ir, derived from measurements, the mean absolute error was 0.33 eV (29% of the mean size) in rev-vdW-DF2, 0.49 (43%) in r²SCAN+rVV10, 0.33 (29%) in optB88-vdW and 0.29 (25%) in RPBE. In rev-vdW-DF2, all of them were too strong. RPBE's error is mostly that of NH₃ and two alkanes, which it binds too weakly or not at all. In rev-vdW-DF2, 7 differences between them of over 0.2 eV (0.61 on average) were 25% off, and 100% had the right sign. So rev-vdW-DF2 missed our pass mark (0.2 eV and 25%, with differences under 50% off and 85% right in sign). Trends between faces are barely tested. No measured case had a halogen, a precursor or a large ligand, or was on Mo or a compound. In all 26 whole reactions that were checked against tabulated enthalpies (of metal halides, carbonyls and RuO₄), all four methods put the way from the gaseous precursor to the film too far uphill, by a mean 1.6 to 1.9 eV a molecule (47% to 57% of the mean size). Their spread doesn't show this error, and how it's shared among the steps is unknown."], "members": [{"member": "CsCl-type RuSi(110)", "rev-vdW-DF2": -0.05, "r²SCAN+rVV10": -0.1, "optB88-vdW": -0.07, "RPBE": -0.12}, {"member": "Ru(0001)", "rev-vdW-DF2": -0.45, "r²SCAN+rVV10": -0.48, "optB88-vdW": -0.47, "RPBE": -0.57}, {"member": "RuAl(100)", "rev-vdW-DF2": 1.23, "r²SCAN+rVV10": 1.32, "optB88-vdW": 1.17, "RPBE": 1.12}, {"member": "RuAl(110)", "rev-vdW-DF2": -0.11, "r²SCAN+rVV10": -0.02, "optB88-vdW": -0.18, "RPBE": -0.32}], "agreement": {"margin": 0.05, "all methods but RPBE": {"on_each_member's_sign": {"agree": 2, "disagree": 0, "too_close_to_tell": 2}, "on_each_pair's_order": {"agree": 5, "disagree": 1}}, "all methods": {"on_each_member's_sign": {"agree": 2, "disagree": 0, "too_close_to_tell": 2}, "on_each_pair's_order": {"agree": 5, "disagree": 1}}, "r²SCAN+rVV10 against rev-vdW-DF2": {"on_each_member's_sign": {"agree": 2, "disagree": 0, "too_close_to_tell": 2}, "on_each_pair's_order": {"agree": 5, "disagree": 1}, "mean_difference": 0.025, "mean_absolute_difference_as_percent_of_the_mean_size": 14.1, "mean_absolute_difference_in_changes_between_members_as_percent_of_their_mean_size": 10.6}, "optB88-vdW against rev-vdW-DF2": {"on_each_member's_sign": {"agree": 3, "disagree": 0, "too_close_to_tell": 1}, "on_each_pair's_order": {"agree": 6, "disagree": 0}, "mean_difference": -0.0425, "mean_absolute_difference_as_percent_of_the_mean_size": 9.2, "mean_absolute_difference_in_changes_between_members_as_percent_of_their_mean_size": 3.7}, "RPBE against rev-vdW-DF2": {"on_each_member's_sign": {"agree": 3, "disagree": 0, "too_close_to_tell": 1}, "on_each_pair's_order": {"agree": 6, "disagree": 0}, "mean_difference": -0.127, "mean_absolute_difference_as_percent_of_the_mean_size": 27.7, "mean_absolute_difference_in_changes_between_members_as_percent_of_their_mean_size": 8.4}}}, {"quantity": "the barrier, as the rise from the reactants to the highest of them, the top and the products, in eV", "methods_and_checks": ["Plane-wave PAW DFT. rev-vdW-DF2 made the structures and vibrations, from starts that learned potentials proposed, and r²SCAN+rVV10, optB88-vdW and RPBE are single points on those structures. optB88-vdW is close kin to rev-vdW-DF2, so their agreement shows little, and RPBE has no dispersion, so it binds large fragments too weakly. A star marks what is adsorbed. Each fragment is alone in its cell on a clean face, where a film that grows is crowded and rough. Energies are electronic, with no zero-point energy unless they say so. Against 15 barriers of small molecules on Ru, Rh, Ir and NiAl, derived from measurements (three are those of functionals that match molecular beams, one of them RPBE), the mean absolute error was 0.41 eV (46% of the mean size) in rev-vdW-DF2, 0.50 (55%) in r²SCAN+rVV10, 0.35 (39%) in optB88-vdW and 0.16 (18%) in RPBE. On average rev-vdW-DF2 put the 7 from the gas 0.56 eV (77%) too low, the 5 splittings on the surface 0.29 eV (31%) too low and the 3 recombinations 0.28 eV (22%) too high. In rev-vdW-DF2, 29 differences between them of over 0.2 eV (0.87 on average) were 58% off, and 86% had the right sign. So rev-vdW-DF2 missed our pass mark (0.2 eV and 25%, with differences under 50% off and 85% right in sign). RPBE met it. Trends between faces are barely tested. No measured case had a halogen, a precursor or a large ligand, or was on Mo or a silicide. In all 26 whole reactions that were checked against tabulated enthalpies (of metal halides, carbonyls and RuO₄), all four methods put the way from the gaseous precursor to the film too far uphill, by a mean 1.6 to 1.9 eV a molecule (47% to 57% of the mean size). Their spread doesn't show this error, and how it's shared among the steps is unknown."], "members": [{"member": "CsCl-type RuSi(110)", "r²SCAN+rVV10": 0.9, "optB88-vdW": 0.77, "RPBE": 0.92}, {"member": "Ru(0001)", "rev-vdW-DF2": 0.11, "r²SCAN+rVV10": 0.1, "optB88-vdW": 0.12, "RPBE": 0.14}, {"member": "RuAl(100)", "rev-vdW-DF2": 1.64, "r²SCAN+rVV10": 1.69, "optB88-vdW": 1.56, "RPBE": 1.88}, {"member": "RuAl(110)", "rev-vdW-DF2": 0.15, "r²SCAN+rVV10": 0.14, "optB88-vdW": 0.15, "RPBE": 0.25}]}]}